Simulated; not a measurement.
{"formula": "ZrCoSb", "space_group": "F-43m", "property": "relaxed structure and ground state", "method": {"name": "r²SCANh", "program": "dft", "in_general": "The crystal is relaxed with density functional theory in a plane-wave PAW code, using r²SCANh, a hybrid of r²SCAN with a tenth of exact exchange, with spin. DFT starts from a learned potential's guess (PET-MAD or PET-OMat) where that lies near the starting structure, and from the starting structure too where the guess goes far. A few collinear magnetic orders are tried wherever a moment survives, and the relaxation keeps the starting symmetry unless such an order lowers it. All this is at 0 K, for perfectly ordered crystals, without zero-point energy, spin–orbit coupling, a Hubbard U or long-range dispersion forces. Here r²SCAN relaxes each crystal first and searches its magnetic orders. r²SCANh then relaxes it again on a coarser k-mesh, and its energy is corrected to the usual mesh by the change that r²SCAN shows between the two. That leaves an error of about 2 meV per atom in an insulator, and up to 20 in a metal. Where both functionals give a crystal no moments and a gap of over 0.15 eV, and r²SCAN shows that the coarser mesh displaces its structure, that is corrected in the same way.", "caveats": ["The hcp Co that was compared keeps the crystal's symmetry. In our tests in HSE06, a state of its d orbitals with lower symmetry lay up to 0.11 eV per atom below that, though still above fcc Co."]}, "notes": ["The hcp Co that was compared keeps the crystal's symmetry. In our tests in HSE06, a state of its d orbitals with lower symmetry lay up to 0.11 eV per atom below that, though still above fcc Co."], "structure": {"cell": {"a": 6.044}, "sites": [["Zr", "4a", 0, 0, 0], ["Co", "4c", 0.25, 0.25, 0.25], ["Sb", "4b", 0.5, 0.5, 0.5]], "relaxed_in": "r²SCANh", "starting_structure": "a calculated one from the Open Quantum Materials Database", "before_relaxation": {"space_group": "F-43m", "cell": {"a": 6.069}, "sites": [["Zr", "4a", 0, 0, 0], ["Co", "4c", 0.25, 0.25, 0.25], ["Sb", "4b", 0.5, 0.5, 0.5]]}}, "values": {"volume_Å3_per_atom": 18.4, "density_g_per_cm3": 8.18, "formation_energy_eV_per_atom": -0.728, "band_gap_eV": 1.71, "least_direct_gap_eV": 2.56, "magnetic_order": "none"}, "notes_on_the_results": {"notes": ["Relaxed ZrCoSb: space group F-43m, 3 atoms in the primitive cell, 18.40 Å³ per atom, 8.18 g/cm³", "Neighbours: Zr has 4 Co at 2.62 Å and 6 Sb at 3.02 Å. Co has 4 Zr at 2.62 Å and 4 Sb at 2.62 Å. Sb has 4 Co at 2.62 Å and 6 Zr at 3.02 Å.", "Formation energy: −0.728 eV per atom, from ω-Zr (space group P6/mmm; r²SCANh puts this form 13 meV per atom lower than hcp Zr), ferromagnetic fcc Co (space group Fm-3m; r²SCANh puts this form 136 meV per atom lower than hcp Co) and rhombohedral Sb (space group R-3m).", "Magnetism: no moments. No lower state with moments came from a search in r²SCAN, or from a start with high spins in r²SCANh.", "r²SCAN had relaxed the crystal to 18.59 Å³ per atom.", "Band gap (r²SCANh): 1.71 eV, indirect, from L to X. The least direct gap is 2.56 eV, at a point near k = (1, 0.1, 0.01). On this structure r²SCAN's gap is 1.23 eV, and its least direct gap is 1.98 eV. Here k is in the reciprocal axes of the conventional cell."]}, "run_times": {"this_calculation": ["The learned potential PET-OMat, first guess at the structure, which DFT may not use (3 atoms): 7 s on 4 vCPUs (Intel Xeon).", "r²SCAN single point, 4 runs (3 atoms): from 3 s (5×5×5 k-mesh) to 5 s (864 k-points) on 4 vCPUs (Intel Xeon), summing to 18 s.", "r²SCAN relaxation (3 atoms, 6×6×6 k-mesh, 2 steps): 4 s on 4 vCPUs (Intel Xeon).", "r²SCANh single point, 2 runs (3 atoms, 5×5×5 k-mesh): 8 s (spin-polarised) and 9 s on 16 vCPUs.", "r²SCANh single point (3 atoms, 5×5×5 k-mesh, spin-polarised): 14 s on 16 vCPUs (AMD EPYC).", "r²SCANh relaxation (3 atoms, 5×5×5 k-mesh, 4 steps): 14 s on 16 vCPUs (Intel Xeon).", "r²SCAN single point with band energies, 4 runs (3 atoms, 6×6×6 k-mesh): from 3 s (bands at 7 k-points) to 5 s (bands at 19 k-points) on 4 vCPUs (Intel Xeon), summing to 16 s.", "r²SCANh single point with band energies, 2 runs (3 atoms, 7×7×7 k-mesh): 14 s (bands at 1 k-point) and 29 s (bands at 4 k-points) on 16 vCPUs.", "Together these used 26 vCPU-minutes."]}}